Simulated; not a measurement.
{"formula": "Cu2AgZn2Al2", "space_group": "C2/m", "property": "electric field gradients and quadrupole couplings", "method": {"name": "r²SCAN", "program": "dft", "known_error": "In our tests on 74 crystals, 83 quadrupole couplings of various elements lay typically 10% from the measured ones, and within 25% four times in five, though small ones can be far off."}, "notes": ["The gradients are for atoms at rest. Vzz is the tensor's principal value of largest size. A coupling is the size of eQVzz/h, for the isotope's tabulated quadrupole moment Q (Stone, IAEA, INDC(NDS)-0833, 2021)."], "caution": "Some of these results are doubtful; see the notes after them.", "values": {"sites": {"Cu": {"Vzz_1e21_V_per_m2": -1.18, "asymmetry": 0.81, "Vzz_axis": "along a", "isotope": "63Cu", "quadrupole_coupling_size_MHz": 6.3, "highest_NQR_line_MHz": 3.47}, "Ag": {"Vzz_1e21_V_per_m2": 2.26, "asymmetry": 1.0}, "Zn": {"Vzz_1e21_V_per_m2": 1.12, "asymmetry": 0.43, "isotope": "67Zn", "quadrupole_coupling_size_MHz": 3.32, "highest_NQR_line_MHz": 0.961}, "Al": {"Vzz_1e21_V_per_m2": 0.26, "asymmetry": 0.05, "isotope": "27Al", "quadrupole_coupling_size_MHz": 0.938, "highest_NQR_line_MHz": 0.281}}}, "structure": {"cell": {"a": 8.587, "b": 3.757, "c": 6.095, "beta": 95.97}, "sites": [["Cu", "4i", 0.1459, 0, 0.4346], ["Ag", "2a", 0, 0, 0], ["Zn", "4i", 0.4264, 0, 0.306], ["Al", "4i", 0.2855, 0, 0.8352]], "relaxed_in": "r²SCAN", "starting_structure": "a calculated one from the Alexandria database"}, "ground_state": {"method": "r²SCAN", "program": "dft", "energy_above_hull_meV_per_atom": 112, "magnetic_order": "none"}, "notes_on_the_results": {"notes": ["At Cu, a coarser mesh of k-points changes the gradient by 7%.", "By Löwdin's projections, Cu's d orbitals hold 9.77 electrons, and dxy + dx²−y² − (dxz + dyz)/2 − dz² is −0.02, with z along the axis of Vzz. These counts move charge from anions to cations, so they compare only between sites with like neighbours, and to about 0.03 electron. A positive imbalance makes Vzz more positive, but uneven p orbitals, which aren't counted, often outweigh it.", "At Ag, Zn and Al, a coarser mesh of k-points may change the gradient by up to a quarter, or by 0.04 × 10²¹ V/m² where it is small.", "Where the asymmetry is near 1, Vzz's sign and axis say little."]}, "run_times": {"this_property": ["r²SCAN single point with electric field gradients, 2 runs (7 atoms): 23 s (4,200 k-points) and 25 s (1,944 k-points) on 16 vCPUs.", "r²SCAN single point (7 atoms, 960 k-points): 16 s on 16 vCPUs (Intel Xeon).", "Together these used 17 vCPU-minutes."]}}